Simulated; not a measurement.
{"formula": "C9H12BIO5", "space_group": "P-1", "property": "orbital make-up of the electronic states", "method": {"name": "r²SCAN+rVV10, with Löwdin's projections of the states", "program": "our DFT code", "known_error": "In our tests on 61 crystals, our DFT code and VASP agreed within 0.05 eV on a centre and 1 point on a share nine times in ten, but another choice of orbitals often changes a share by 10 to 60% of itself, and typically moves a centre by 0.1 eV, or by 0.3 for an early metal's d and 0.7 for a metal's p."}, "notes": ["Our DFT code projects the states on free atoms' orbitals, made orthogonal by Löwdin's method, and our own script averages over energy, so counts and shares are approximate.", "A shell's centre is the mean energy of the middle 80% of its filled states, over all its element's atoms, and its marks are the means around their 10% and 90% points. Its count includes its share of the bonds, so a formally empty shell has one too.", "What a shell has below the lowest energy that is counted, as in the 2s bands of N, O and F, is left out, so its count can be short.", "Energies are from the valence-band top, and states are counted down to −12 eV. A shell may have gaps between its marks, so its centre is a mean and needn't be a level. Weight in a distant band can pull a mark far out, and the centre too.", "The shares of the highest filled and the lowest empty state are means over any states that are degenerate with them. Those within 0.3 eV can differ, since a flatter band nearby can outweigh that state.", "The rest of the states lies in shells that aren't named, such as most elements' outer s, or in no orbital, as between the atoms.", "These states are calculated without spin–orbit coupling, which would split I 5p.", "The remaining notes are on the crystal's structure and ground state.", "In a crystal of molecules, the gap in r²SCAN+rVV10 was typically 35 to 45% narrower than by G₀W₀ in our tests."], "structure": {"cell": {"a": 7.189, "b": 9.315, "c": 9.596, "alpha": 61.56, "beta": 78.19, "gamma": 88.72}, "sites": [["C", "2i", 0.0209, 0.2801, 0.3408], ["C", "2i", 0.0637, 0.7102, 0.9347], ["C", "2i", 0.1165, 0.2507, 0.1002], ["C", "2i", 0.1601, 0.2473, 0.2369], ["C", "2i", 0.1566, 0.6736, 0.6949], ["C", "2i", 0.1963, 0.6704, 0.8337], ["C", "2i", 0.2369, 0.0895, 0.9731], ["C", "2i", 0.2737, 0.6701, 0.1095], ["C", "2i", 0.3828, 0.0548, 0.3272], ["H", "2i", 0.1259, 0.1035, 0.9066], ["H", "2i", 0.2008, 0.9794, 0.0917], ["H", "2i", 0.2665, 0.6782, 0.2198], ["H", "2i", 0.2899, 0.9818, 0.4471], ["H", "2i", 0.3028, 0.546, 0.1326], ["H", "2i", 0.3285, 0.4014, 0.7996], ["H", "2i", 0.3343, 0.6357, 0.8619], ["H", "2i", 0.3739, 0.0825, 0.9036], ["H", "2i", 0.3627, 0.0048, 0.2488], ["H", "2i", 0.3863, 0.7572, 0.0108], ["H", "2i", 0.4676, 0.6391, 0.3953], ["H", "2i", 0.4689, 0.9479, 0.6628], ["B", "2i", 0.3126, 0.6122, 0.599], ["O", "2i", 0.0906, 0.7077, 0.0712], ["O", "2i", 0.2607, 0.2309, 0.9937], ["O", "2i", 0.3411, 0.2234, 0.2603], ["O", "2i", 0.3888, 0.4671, 0.6844], ["O", "2i", 0.3771, 0.6981, 0.4364], ["I", "2i", 0.1009, 0.2645, 0.5465]], "relaxed_in": "r²SCAN+rVV10", "starting_structure": "a measured one from the Crystallography Open Database"}, "values": {"filled_shells": {"C 2p": {"electrons_per_atom": 2.7, "centre_eV": -5.41, "lower_mark_eV": -9.0, "upper_mark_eV": -1.4}, "H 1s": {"electrons_per_atom": 0.6, "centre_eV": -5.76, "lower_mark_eV": -9.2, "upper_mark_eV": -2.8}, "B 2p": {"electrons_per_atom": 1.3, "centre_eV": -5.63, "lower_mark_eV": -9.0, "upper_mark_eV": -3.1}, "O 2p": {"electrons_per_atom": 4.5, "centre_eV": -4.87, "lower_mark_eV": -8.8, "upper_mark_eV": -1.9}, "I 5p": {"electrons_per_atom": 4.9, "centre_eV": -1.71, "lower_mark_eV": -4.4, "upper_mark_eV": -0.5}}, "shares_within_0.3_eV_of_the_valence_band_top_percent": {"C 2p": 49, "I 5p": 28, "O 2p": 19, "H 1s": 2, "the rest": 1}, "shares_within_0.3_eV_of_the_conduction_band_bottom_percent": {"C 2p": 62, "I 5p": 10, "B 2p": 6, "O 2p": 5, "H 1s": 2, "the rest": 14}, "shares_of_the_highest_filled_state_percent": {"C 2p": 48, "I 5p": 30, "O 2p": 19, "H 1s": 2, "the rest": 1}, "shares_of_the_lowest_empty_state_percent": {"C 2p": 74, "B 2p": 8, "O 2p": 5, "H 1s": 2, "I 5p": 2, "the rest": 9}}, "ground_state": {"method": "r²SCAN+rVV10", "program": "our DFT code", "energy_above_hull_meV_per_atom": 272, "magnetic_order": "none"}, "notes_on_the_results": {"notes": ["The remaining notes are on the crystal's structure and ground state.", "Its volume ends 6% smaller than in the measured structure from which it began. The calculation leaves out thermal and zero-point expansion."]}, "run_times": {"this_property": ["Our DFT code, r²SCAN+rVV10 single point with density of states (56 atoms, 36 k-points, 392-point k-mesh for the density of states): 2.0 min on 16 vCPUs (AMD EPYC)."]}}